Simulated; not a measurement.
{"formula": "Mo2Fe3Ni", "space_group": "P6_3/mmc", "property": "altermagnetism and spin splitting", "method": {"name": "r²SCAN", "program": "dft", "known_error": "Its classing of a given order agreed with a second analysis for all 137 antiferromagnets in our tests, so it is as sure as the calculated order and structure."}, "notes": ["The remaining notes are on the crystal's structure and ground state.", "r²SCAN puts the magnetic metals Cr, Fe and Co too low in energy beside many of their compounds, so one that has been made can seem unstable, most of all where that element is among its competing phases.", "r²SCAN can give a metal moments that are too large, or that the real one lacks, and can choose the wrong order."], "structure": {"cell": {"a": 4.693, "c": 7.893}, "sites": [["Mo", "4f", "1/3", "2/3", 0.0591], ["Fe", "6h", 0.8306, 0.6612, 0.25], ["Ni", "2a", 0, 0, 0]], "relaxed_in": "r²SCAN", "starting_structure": "a calculated one from the Alexandria database"}, "values": {"is_altermagnet": false, "largest_spin_moment_within_a_sphere_μB": 2.47, "best_other_order_less_best_altermagnet_meV_per_magnetic_atom": -188}, "ground_state": {"method": "r²SCAN", "program": "dft", "energy_above_hull_meV_per_atom": 150, "magnetic_order": "antiferromagnetic"}, "notes_on_the_results": {"notes": ["In the calculated order, spins are parallel out to 4.06 Å, and opposed in all of the Fe–Fe pairs at 4.18 Å and in none at 4.69 Å. The real crystal's pattern can be another.", "It isn't an altermagnet, since an inversion takes one spin's atoms to the other's, which makes the two spins' bands the same at every k-point. Of the orders that were searched, the best altermagnet lies 188 meV per Fe higher. That compares the best order of each sort on the structure and k-points of the search's rougher runs, and so leaves out what each gains by relaxing."]}}